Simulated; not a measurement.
{"material": "amorphous Zr₈₅Ti₉Al₆ oxide", "family": "amorphous high-κ oxides", "design": {"base": "Zr", "second": "Ti", "second_percent": 9, "third": "Al", "third_percent": 6, "fourth": null, "fourth_percent": 0, "nitrogen": 0}, "nominal_atomic_percent": {"Al": 2.02, "O": 66.33, "Ti": 3.03, "Zr": 28.62}, "method": "One cell of this glass, which learned potentials quenched from the melt and DFT then relaxed. One cell's values scatter about the glass's. Springs kept the hot anions from pairing. So fast a quench leaves more disorder than a real glass has, and the composition may really crystallise or unmix. VASP then calculated the cells in r²SCAN+rVV10 at one k-point, without spin. A cell counts as relaxed if no force is over 0.15 eV/Å. A learned potential proposes how the ions follow a strain or a field, and directions in which it slides are pinned. That can leave one cell's modulus a fifth too high. The moduli are Voigt's averages, an upper bound. Neighbours are counted within 1.32 times the cation's usual distance to its three nearest anions, and their means are over the cations. The mean bond length averages each kind of bond's median. The formation energy is from the elements' crystals and molecules, whose runs had their own cutoff and k-meshes, with no correction. The electrons' responses are plain r²SCAN's. The spectrum is of independent electrons on a finer mesh, with the empty bands raised by HSE06's shift. Tauc's line is fitted where α is 30,000 to 200,000 per cm, and no gap is given where it ends well below the cells' lowest transitions. The index is at 633 nm, from ε∞ in a finite field, with that spectrum's dispersion.", "check_against_measurements": {"summary": "Against measurements on dense films and bulk glasses of oxides and oxynitrides, this method's mean error, and its root-mean-square error in a change, were: density 1% low and 5% (45 cases); Young's modulus 18% low and 21% (29 cases); index 1% high and 3% (34 cases); dielectric constant κ 3% low and 37% (76 cases); Tauc gap 13% low and 23% (31 cases, and 1 with no value). Over amorphous materials of all sorts, they were 1% high and 2% for 50 bond lengths, and 1% high and 13% for 53 coordination numbers. No formation energy or thermal conductivity was compared.", "properties": {"density": {"bar": "met", "least_change_taken_as_resolved": "12%"}, "Young's modulus": {"bar": "missed, with an error in a change of 21% (23% among films), against a bar of 11% and 64% for predicting no change", "least_change_taken_as_resolved": "26%"}, "refractive index": {"bar": "missed, with an error in a change of 4.1% among films, against a bar of 3.5% and 19% for predicting no change", "least_change_taken_as_resolved": "7%"}, "dielectric constant κ": {"bar": "missed, with an error in a change of 37% (45% among films), against a bar of 15% and 90% for predicting no change", "least_change_taken_as_resolved": "57%"}, "Tauc gap": {"bar": "missed, with an error in a change of 23%, against a bar of 9% and 39% for predicting no change", "least_change_taken_as_resolved": "26%"}, "mean bond length": {"bar": "missed, with an error in a change of 2.7% among films, against a bar of 2% and 22% for predicting no change", "least_change_taken_as_resolved": "4%"}, "mean coordination number": {"bar": "missed, with an error in a change of 13% (15% among films), against a bar of 10% and 69% for predicting no change", "least_change_taken_as_resolved": "17%"}}}, "known_limit": "In the comparison with measurements, five of nine films with much La or Zr had a calculated κ of 1.6 to 1.8 times the measured one, though two of LaLuO₃ had a third too little. So a rise in κ that comes from adding either may not be real.", "atoms_in_the_cell": {"Al": 2, "O": 65, "Ti": 3, "Zr": 28}, "density_g_per_cm3": 5.577, "youngs_modulus_gpa": 152.158, "mean_coordination": 6.758, "mean_bond_length_angstrom": 2.127, "formation_energy_ev_per_atom": -3.629, "static_dielectric_constant": 26.638, "refractive_index": 2.247, "tauc_gap_ev": 4.577, "bulk_modulus_gpa": 156.39, "shear_modulus_gpa": 56.867, "electronic_dielectric_constant": 4.867, "hse06_gap_between_levels_at_gamma_ev": 4.144, "failures": [], "structure_from_the_learned_potential": {"cubic_cell_side_angstrom": 10.463, "positions_angstrom": {"Al": [[1.773, 9.5, 9.762], [8.093, 3.187, 5.663]], "O": [[9.0, 10.189, 4.99], [8.45, 1.699, 10.417], [6.112, 2.584, 8.418], [2.212, 3.663, 7.376], [3.246, 8.267, 7.184], [6.989, 5.053, 8.326], [3.651, 2.27, 9.218], [4.267, 2.959, 4.068], [4.97, 10.012, 10.218], [8.493, 6.743, 1.225], [1.523, 7.05, 5.194], [8.081, 1.936, 6.925], [8.089, 4.206, 0.029], [9.133, 9.521, 0.656], [2.981, 4.851, 5.009], [6.321, 3.63, 2.574], [1.254, 7.98, 2.613], [7.649, 1.113, 2.452], [0.045, 0.275, 2.684], [8.492, 7.085, 8.954], [8.695, 7.935, 6.596], [6.695, 8.105, 4.215], [7.617, 9.908, 8.892], [1.232, 4.948, 3.005], [3.744, 8.41, 2.819], [1.087, 6.003, 7.784], [8.839, 4.42, 6.8], [0.607, 3.8, 5.466], [2.432, 4.44, 9.87], [4.623, 5.539, 3.389], [5.41, 4.711, 10.243], [4.022, 1.914, 6.509], [10.186, 2.845, 1.689], [0.28, 0.16, 9.281], [9.059, 8.114, 3.245], [6.886, 5.478, 4.981], [0.61, 8.123, 9.839], [6.41, 2.899, 5.215], [2.659, 10.457, 8.524], [5.362, 10.01, 7.094], [4.785, 4.74, 6.651], [1.484, 2.041, 0.102], [8.721, 4.777, 2.762], [2.05, 10.233, 0.928], [5.801, 7.534, 9.823], [1.815, 1.628, 3.909], [9.126, 2.805, 4.295], [3.959, 0.623, 2.505], [3.178, 8.248, 10.011], [1.011, 9.698, 4.748], [0.425, 8.933, 7.09], [3.452, 9.922, 4.947], [3.293, 3.155, 1.546], [1.199, 1.316, 6.485], [5.879, 7.55, 7.017], [6.122, 6.449, 1.667], [10.339, 3.195, 8.541], [3.335, 6.221, 1.295], [0.597, 5.85, 0.61], [6.14, 0.211, 4.555], [6.507, 9.218, 1.737], [3.734, 6.091, 8.497], [4.064, 7.127, 5.069], [5.687, 1.7, 0.942], [9.51, 6.11, 4.74]], "Ti": [[0.374, 4.412, 7.238], [5.153, 4.505, 4.85], [10.165, 4.62, 3.967]], "Zr": [[1.687, 1.95, 8.513], [9.312, 8.876, 8.534], [4.427, 4.065, 8.617], [7.632, 6.509, 3.176], [2.085, 6.433, 9.771], [7.207, 6.092, 10.205], [2.626, 2.835, 5.355], [4.829, 8.073, 1.154], [10.203, 8.102, 5.209], [3.015, 6.223, 6.574], [5.128, 8.793, 5.355], [10.292, 0.889, 0.745], [5.56, 1.679, 3.152], [7.461, 6.354, 6.823], [10.415, 1.145, 4.583], [10.169, 7.764, 1.296], [4.755, 8.646, 8.528], [2.149, 9.875, 6.521], [3.694, 1.25, 0.519], [8.074, 3.243, 8.62], [1.39, 3.96, 1.098], [7.022, 0.1, 0.247], [5.934, 1.435, 6.734], [4.701, 4.596, 1.622], [2.73, 6.595, 3.477], [7.768, 9.762, 3.472], [2.265, 9.963, 3.086], [8.132, 3.087, 1.702]]}}, "structure_relaxed_by_dft": {"cubic_cell_side_angstrom": 10.413, "positions_angstrom": {"Al": [[1.637, 9.393, 9.8], [7.981, 3.491, 5.465]], "O": [[8.829, 10.171, 5.012], [8.509, 1.757, 10.354], [6.3, 2.326, 8.398], [2.218, 3.864, 7.123], [3.13, 8.147, 7.36], [6.797, 4.872, 8.316], [3.7, 2.431, 9.133], [4.241, 2.984, 3.775], [4.939, 10.033, 10.138], [8.185, 6.831, 1.233], [1.68, 7.109, 5.256], [8.136, 2.073, 6.647], [8.191, 4.267, 10.411], [8.936, 9.495, 1.029], [3.115, 4.814, 4.954], [6.477, 3.789, 2.495], [1.211, 7.904, 2.768], [7.622, 1.206, 2.338], [10.136, 0.291, 2.864], [8.25, 6.952, 8.804], [8.655, 7.742, 6.492], [6.679, 8.028, 4.051], [7.589, 9.852, 8.852], [1.376, 4.835, 3.099], [3.712, 8.301, 2.782], [1.032, 6.047, 7.707], [8.725, 4.494, 6.875], [0.555, 3.362, 5.36], [1.83, 4.289, 9.66], [4.987, 5.579, 3.494], [5.377, 4.56, 10.26], [4.376, 2.533, 6.424], [10.251, 2.828, 1.794], [0.065, 10.353, 9.377], [9.073, 7.826, 3.399], [7.15, 5.2, 5.007], [0.472, 7.973, 9.848], [6.402, 2.809, 4.964], [2.6, 0.029, 8.679], [5.119, 10.147, 6.976], [5.042, 5.105, 6.566], [1.46, 1.948, 0.07], [8.862, 5.019, 2.771], [1.811, 10.125, 1.043], [5.702, 7.555, 9.696], [1.754, 1.528, 3.857], [8.967, 2.879, 4.104], [3.93, 0.524, 2.388], [3.078, 8.171, 10.078], [0.939, 9.697, 4.841], [0.368, 8.907, 7.104], [3.405, 9.899, 4.958], [3.285, 3.048, 1.399], [1.514, 1.34, 6.546], [5.868, 7.752, 6.956], [5.825, 6.481, 1.522], [10.289, 3.208, 8.237], [3.091, 5.798, 1.395], [0.513, 5.842, 0.77], [6.137, 0.2, 4.446], [6.391, 9.372, 1.736], [3.645, 5.797, 8.572], [4.078, 7.171, 5.082], [5.606, 1.757, 0.896], [10.049, 5.721, 5.194]], "Ti": [[0.275, 4.554, 6.917], [5.163, 4.353, 4.858], [10.219, 4.479, 3.914]], "Zr": [[1.742, 2.297, 8.472], [9.235, 8.742, 8.465], [4.783, 3.994, 8.382], [7.202, 6.313, 3.106], [1.921, 6.316, 9.686], [7.023, 6.023, 10.172], [2.656, 2.785, 5.239], [4.802, 8.25, 1.092], [10.213, 7.94, 5.204], [3.063, 6.155, 6.613], [5.17, 8.811, 5.223], [10.243, 0.82, 0.843], [5.592, 1.597, 3.025], [7.276, 6.324, 6.889], [10.268, 1.196, 4.736], [10.047, 7.548, 1.443], [4.704, 8.77, 8.468], [2.127, 9.777, 6.594], [3.585, 1.21, 0.416], [8.176, 3.195, 8.584], [1.455, 3.918, 1.151], [6.997, 0.249, 0.219], [6.126, 1.422, 6.541], [4.664, 4.498, 1.68], [2.765, 6.558, 3.515], [8.024, 9.69, 3.234], [2.213, 9.901, 3.161], [8.244, 3.182, 1.733]]}}, "run_times": ["melt and quench on the learned potential PET-MAD-S 1.6 (with VASP's single points, to correct its pressure), 6 runs (98 to 101 atoms): 3,605 to 4,535 s each on 4 vCPUs (Intel Xeon).", "r²SCAN+rVV10 relaxation in VASP, 6 runs (98 to 101 atoms): 389 to 1,956 s each on 16 vCPUs (AMD EPYC, Intel Xeon).", "r²SCAN response to a field in VASP, 4 runs (98 to 101 atoms): 1,248 to 2,524 s each on 16 vCPUs (AMD EPYC, Intel Xeon).", "r²SCAN+rVV10 force constants in VASP, 4 runs (98 to 101 atoms): 696 to 947 s each on 16 vCPUs (AMD EPYC).", "r²SCAN+rVV10 elastic constants in VASP, 6 runs (98 to 101 atoms): 764 to 2,052 s each on 16 vCPUs (AMD EPYC, Intel Xeon).", "HSE06 levels in VASP, 4 runs (98 to 101 atoms): 213 to 297 s each on 16 vCPUs (AMD EPYC, Intel Xeon).", "r²SCAN optical spectrum in VASP, 4 runs (98 to 101 atoms): 850 to 1,341 s each on 16 vCPUs (AMD EPYC, Intel Xeon)."]}